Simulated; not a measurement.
{"material": "amorphous Hf₅₈Sr₄₂ oxynitride with 35% N", "nominal_atomic_percent": {"Hf": 24.74, "N": 20.07, "O": 37.28, "Sr": 17.91}, "how_its_cells_were_made": "The learned potential PET-MAD-S 1.6 cooled 6 melts of about 100 atoms (starting temperature 4400 to 4500 K) at 98 to 99 K/ps, with its pressure corrected to DFT's, to 45% of their starting temperature, and then to 300 K in a few ps. VASP, in r²SCAN+rVV10 without spin, then relaxed each glass's atoms and volume at 0 K. Springs kept the hot anions from pairing. So fast a quench leaves more disorder than a real glass has, and the composition may really crystallise or unmix.", "cells": 6, "density": {"method": "The volume that VASP's r²SCAN+rVV10 gave after the learned potential's quench.", "known_error": "It was 4% from the measured density (root mean square) in 45 oxide glasses and dense films.", "g_per_cm3": 7.28}, "thermal_conductivity": {"method": "Calculated by the harmonic theory of Allen and Feldman, in r²SCAN+rVV10 without spin, by our plane-wave PAW DFT code. That relaxed each cell's atoms again at its volume, to 0.003 eV/Å, and found its force constants by perturbation theory, at 500 eV and Γ. They were interpolated to 4×4×4 wavevectors, with the long-ranged forces of the Born charges. A mode's diffusivity sums its couplings to the others by the heat flux, and we gave that sum's delta function a Gaussian's standard deviation of 0.87 to 0.91 meV, which is four spacings of the lower half of the modes. The modes have Bose–Einstein statistics, and the structure is frozen at every temperature. Anharmonicity, the long free paths of sound waves, any electrons' heat and a film's interfaces are left out.", "known_error": "It usually reads low, and it failed its check on films. For about 55 bulk oxide glasses at room temperature, it gave a median 0.8 of the measured value, and 0.65 to 1.1 for eight in ten. About a quarter of those were measured as diffusivities, which we multiplied by our own heat capacities. For 19 oxide and nitride films the median was 0.8 too, but that range was 0.5 to 1.6, and it predicted the changes between one laboratory's films no better than assuming none. In–Zn and In–Ga–Zn oxides read 0.45 to 0.75, and no oxide of Hf or Zr could be checked. Other temperatures are nearly unchecked, and the cold values can be much lower still, as Si₃N₄'s was at 100 K.", "numerical_tests": "In tests on three to fourteen oxide cells each, other k-points, a higher cutoff or HSE06 moved the value at 300 K by under 2%. Twice the atoms moved Al₂O₃'s by 2%, and SiO₂'s by −1 ± 8%. VASP's force constants, with our own sum, agreed within 3% in two cells.", "cautions": ["Some of these results are doubtful; see the notes after them."], "at_300_k_w_per_m_k": 0.661, "its_standard_error_over_the_cells": 0.01, "by_cell_at_300_k_w_per_m_k": {"1": 0.642, "2": 0.676, "3": 0.649, "4": 0.68, "5": 0.614, "6": 0.702}, "thermal_diffusivity_at_300_k_mm2_per_s": 0.313, "by_temperature_w_per_m_k": {"100 K": 0.388, "150 K": 0.496, "200 K": 0.571, "250 K": 0.624, "300 K": 0.661, "400 K": 0.706, "500 K": 0.731, "600 K": 0.746}, "notes_on_the_results": {"cautions": ["In cell 2, the Bragg reflections are near or over our limit for a glass, so there may be some crystalline order."]}}, "minimum_thermal_conductivity": {"method": "Cahill and Pohl's formula, for comparison, with the speeds of sound from Voigt's averages of VASP's r²SCAN+rVV10 elastic constants. For those a learned potential proposed how the ions follow a strain.", "known_error": "For about 75 oxides and nitrides, the value at 300 K was a median 1.0 times the measured one, and 0.7 to 1.6 for eight in ten. Such cells' Young's moduli average about a fifth under the measured ones, so the speeds are probably a tenth low.", "longitudinal_and_transverse_speeds_km_per_s": [4.36, 2.27], "at_300_k_w_per_m_k": 0.73, "at_high_temperature_w_per_m_k": 0.79}, "thermodynamics": {"method": "Our harmonic sums over the same r²SCAN+rVV10 modes of our DFT code, at constant volume.", "known_error": "They weren't checked against measurements. They leave out anharmonicity, expansion, the glass transition and the configurational entropy.", "heat_capacity_j_per_g_k": {"100 K": 0.143, "150 K": 0.199, "200 K": 0.24, "250 K": 0.269, "300 K": 0.29, "400 K": 0.317, "500 K": 0.332, "600 K": 0.34}, "vibrational_entropy_at_300_k_j_per_k_and_mole_of_atoms": 23.9, "zero_point_energy_mev_per_atom": 59.1}, "vibrations": {"method": "Our sums over the same harmonic r²SCAN+rVV10 modes and Allen–Feldman diffusivities of our DFT code, with the cells pooled. A participation ratio is 1 where all atoms share a mode's energy equally.", "known_error": "They weren't checked against measurements. In four cells of various glasses, VASP's wavenumbers agreed within about 5 cm⁻¹ (root mean square). So small a cell describes the lowest band poorly, and overstates a localised mode's participation ratio.", "columns": ["per cent of the modes", "their mean diffusivity in mm²/s", "per cent of the conductivity at 300 K", "their mean participation ratio at Γ", "per cent of the infrared intensity at Γ, by the Born charges of every cell"], "by_wavenumber_per_cm": {"0 to 50": [3.1, 0.691, 8.6, 0.22, 0.3], "50 to 100": [11.1, 0.455, 19.9, 0.29, 1.0], "100 to 150": [13.8, 0.373, 20.0, 0.3, 2.0], "150 to 200": [11.2, 0.306, 13.0, 0.32, 3.0], "200 to 250": [8.2, 0.195, 5.8, 0.31, 4.2], "250 to 300": [6.4, 0.195, 4.3, 0.24, 7.8], "300 to 350": [6.6, 0.245, 5.3, 0.23, 13.2], "350 to 400": [6.2, 0.269, 5.1, 0.24, 13.9], "400 to 450": [5.9, 0.252, 4.3, 0.23, 10.8], "450 to 500": [5.5, 0.24, 3.5, 0.2, 8.8], "500 to 550": [5.3, 0.253, 3.3, 0.2, 11.3], "550 to 600": [4.9, 0.254, 2.8, 0.19, 9.3], "600 to 650": [3.5, 0.257, 1.8, 0.2, 5.9], "650 to 700": [2.6, 0.29, 1.4, 0.17, 3.1], "700 to 750": [2.2, 0.18, 0.6, 0.13, 1.5], "750 to 800": [1.9, 0.109, 0.3, 0.08, 2.0], "800 to 850": [1.3, 0.059, 0.1, 0.04, 1.4], "850 to 900": [0.2, 0.018, 0.0, 0.02, 0.3], "900 to 950": [0.1, 0.023, 0.0, 0.02, 0.3]}}, "dielectric_response": {"method": "Perturbation theory in r²SCAN+rVV10 by our DFT code, on a shifted 2×2×2 mesh, with the ions' part from the harmonic modes at Γ. One soft mode can dominate that part in a cell, so these are medians over every cell.", "known_error": "These weren't themselves checked against measurements. In 356 oxide cells both constants were a median 2% above those of a method in VASP, whose static constant erred by about 25% against measured oxides. That one was 1.6 to 1.8 times too high for five of nine films with much La or Zr, and only 0.4 to 0.6 of the four highest measured constants, those of Nb₂O₅, SrTa₂O₆, LaLuO₃ and a bismuth borate.", "electronic_dielectric_constant": 4.44, "static_dielectric_constant": 16.4, "mean_born_charges_e": {"Hf": 4.16, "N": -2.9, "O": -2.43, "Sr": 2.54}}, "run_times": ["r²SCAN+rVV10 relaxation, perturbation theory with a field and Allen–Feldman sums in our DFT code, 6 runs (98 to 101 atoms): 837 to 1,159 s each on 16 vCPUs (AMD EPYC)."]}